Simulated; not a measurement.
{"formula": "GaAl4P5", "space_group": "Imm2", "property": "electronic permittivity and Born charges", "method": {"name": "HSE06 perturbation theory, with the ions held, on the structure from r²SCAN", "program": "dft", "known_error": "In our tests of HSE06 on 19 crystals without moments, the electronic permittivity was typically 2% from the measured one, and at worst 35% too low."}, "notes": ["The indices and the reflectance, at normal incidence, hold well below the gap and above the vibrations, and the polarisability is by Clausius and Mossotti's relation. A single permittivity is a mean over directions, and the single index and the reflectance follow from the mean electronic permittivity. The principal indices are listed lowest first, and the birefringence is their spread.", "Tensors have x along a and y in the plane of a and b, and a Born tensor is that of the atom at its site's listed position, with a row for each direction of the field. An element's sites are numbered in the structure's order.", "The structure's stability wasn't tested in HSE06.", "The remaining notes are on the crystal's structure and ground state.", "The gap in r²SCAN is typically 20 to 30% too narrow, by our tests."], "values": {"electronic_permittivity": 7.55, "refractive_index": 2.75, "principal_refractive_indices": [2.746, 2.746, 2.749], "birefringence": 0.003, "reflectance_below_the_gap": 0.217, "electronic_polarisability_Å3_per_formula_unit": 33.6, "electronic_permittivity_tensor": [[7.56, 0, 0], [0, 7.54, 0], [0, 0, 7.54]], "born_charges_e": [{"site": "Ga", "mean": 2.24, "tensor": [[2.31, 0, 0], [0, 2.22, 0], [0, 0, 2.18]]}, {"site": "Al1", "mean": 2.27, "tensor": [[2.25, 0, 0], [0, 2.31, 0.04], [0, 0.01, 2.24]]}, {"site": "Al2", "mean": 2.23, "tensor": [[2.2, 0, 0], [0, 2.19, 0.12], [0, -0.14, 2.28]]}, {"site": "P1", "mean": -2.18, "tensor": [[-2.22, 0, 0], [0, -2.16, 0], [0, 0, -2.18]]}, {"site": "P2", "mean": -2.23, "tensor": [[-2.22, 0, 0], [0, -2.22, 0], [0, -0.07, -2.24]]}, {"site": "P3", "mean": -2.29, "tensor": [[-2.27, 0, 0], [0, -2.32, -0.04], [0, 0.02, -2.28]]}]}, "structure": {"cell": {"a": 3.872, "b": 19.351, "c": 5.47}, "sites": [["Ga", "2a", 0, 0, 0], ["Al", "4d", 0, 0.1998, 0.0001], ["Al", "4d", 0, 0.4002, 0], ["P", "2b", 0, 0.5, 0.7496], ["P", "4d", 0, 0.0998, 0.7497], ["P", "4d", 0, 0.3, 0.7501]], "relaxed_in": "r²SCAN", "starting_structure": "a guess, made by putting other elements into another crystal's structure, and relaxing or resizing it with learned potentials"}, "ground_state": {"method": "r²SCAN", "program": "dft", "energy_above_hull_meV_per_atom": 2, "magnetic_order": "none"}, "notes_on_the_results": {"notes": ["The field's k-mesh was a little too coarse. So the response is corrected by two thirds of the change that r²SCAN shows from that mesh to a converged one, since HSE06's electronic permittivity changed by about that share in our tests. Uncorrected, its mean is 7.53."]}, "run_times": {"this_property": ["HSE06 single point (10 atoms, 25 k-points): 16 s on 16 vCPUs (AMD EPYC).", "HSE06 DFPT permittivity and Born charges with their ground state, 2 runs (10 atoms): 4.1 min (25 k-points) and 17 min (100 k-points) on 16 vCPUs (AMD EPYC).", "r²SCAN DFPT permittivity and Born charges with their ground state, 2 runs (10 atoms): 57 s (100 k-points) and 62 s (80 k-points, 320-point k-mesh for the field's response in a reduced basis) on 16 vCPUs.", "Together these used 6.2 vCPU-hours."]}}